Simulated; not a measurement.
{"formula": "NaGdTiO4", "space_group": "P4/nmm", "property": "electronic permittivity and Born charges", "method": {"name": "HSE06 perturbation theory, with the ions held, on the structure from r²SCAN, in its magnetic order", "program": "dft", "known_error": "In our tests of HSE06 on 15 magnetic insulators, beside four in which it gave no value or didn't finish, the electronic permittivity was typically 6% from the measured one, and no crystal's mean error was much over 10%, except in two compounds of Eu, whose values were 20 and 51% too high."}, "notes": ["The indices and the reflectance, at normal incidence, hold well below the gap and above the vibrations, and the polarisability is by Clausius and Mossotti's relation. A single permittivity is a mean over directions, and the single index and the reflectance follow from the mean electronic permittivity. The principal indices are listed lowest first, and the birefringence is their spread.", "Tensors have x along a and y in the plane of a and b, and a Born tensor is that of the atom at its site's listed position, with a row for each direction of the field. An element's sites are numbered in the structure's order.", "The structure's stability wasn't tested in HSE06.", "The remaining notes are on the crystal's structure and ground state.", "A real form can lie above another if it is made at high pressure or temperature. DFT can also misrank two forms, as r²SCAN puts rutile above anatase, and hcp Co above bcc.", "The gap in r²SCAN is typically 20 to 30% too narrow, by our tests.", "r²SCAN can choose the wrong magnetic order, or give one to a crystal that really has none."], "caution": "Some of these results are doubtful; see the notes after them.", "structure": {"origin_choice": 2, "cell": {"a": 3.7, "c": 12.826}, "sites": [["Na", "2c", 0.25, 0.25, 0.0828], ["Gd", "2c", 0.25, 0.25, 0.3939], ["Ti", "2c", 0.25, 0.25, 0.7678], ["O", "2c", 0.25, 0.25, 0.5672], ["O", "2c", 0.25, 0.25, 0.9044], ["O", "4f", 0.75, 0.25, 0.2709]], "relaxed_in": "r²SCAN", "starting_structure": "a calculated one from the Materials Project"}, "values": {"electronic_permittivity": 3.92, "refractive_index": 1.98, "principal_refractive_indices": [1.935, 2.001, 2.001], "birefringence": 0.066, "reflectance_below_the_gap": 0.108, "electronic_polarisability_Å3_per_formula_unit": 10.3, "electronic_permittivity_tensor": [[4.0, 0, 0], [0, 4.0, 0], [0, 0, 3.74]], "born_charges_e": [{"site": "Na", "mean": 1.23, "tensor": [[1.08, 0, 0], [0, 1.08, 0], [0, 0, 1.52]]}, {"site": "Gd", "mean": 3.57, "tensor": [[3.61, 0, 0], [0, 3.61, 0], [0, 0, 3.49]]}, {"site": "Ti", "mean": 4.9, "tensor": [[5.34, 0, 0], [0, 5.34, 0], [0, 0, 4.03]]}, {"site": "O1", "mean": -2.41, "tensor": [[-2.37, 0, 0], [0, -2.37, 0], [0, 0, -2.49]]}, {"site": "O2", "mean": -2.0, "tensor": [[-1.22, 0, 0], [0, -1.22, 0], [0, 0, -3.55]]}, {"site": "O3", "mean": -2.65, "tensor": [[-2.01, 0, 0], [0, -4.43, 0], [0, 0, -1.5]]}]}, "ground_state": {"method": "r²SCAN", "program": "dft", "energy_above_hull_meV_per_atom": 21, "magnetic_order": "antiferromagnetic"}, "notes_on_the_results": {"notes": ["Those differ slightly, which adds to the error of any difference between the runs, and can by itself fail a check.", "The field's k-mesh was a little too coarse. So HSE06's response is corrected by half of the change that PBEsol shows from that mesh to a converged one, since HSE06's electronic permittivity changed by about that share in our tests. Uncorrected, the mean electronic permittivity is 3.88.", "The remaining notes are on the crystal's structure and ground state.", "Another structure of this formula, one from the Materials Project in space group Pbcm, lies 7 meV per atom below the crystal."]}, "run_times": {"this_property": ["HSE06 single point (14 atoms, 16 k-points, spin-polarised): 25 s on 16 vCPUs (Intel Xeon).", "HSE06 DFPT permittivity and Born charges with their ground state (14 atoms, 16 k-points, spin-polarised): 5.3 min on 16 vCPUs (Intel Xeon).", "PBEsol single point, 2 runs (14 atoms, spin-polarised): 12 s (50 k-points) and 43 s (196 k-points) on 4 vCPUs.", "PBEsol single point with band energies, 2 runs (14 atoms, 196 k-points, spin-polarised): 27 s (bands at 12 k-points) and 46 s (bands at 45 k-points) on 4 vCPUs (Intel Xeon).", "PBEsol DFPT permittivity and Born charges with their ground state (14 atoms, 16 k-points, spin-polarised): 97 s on 4 vCPUs (Intel Xeon).", "PBEsol DFPT permittivity and Born charges with their ground state (14 atoms, 100 k-points, further k-points of its own for the field's response, spin-polarised): 18 s on 16 vCPUs (AMD EPYC).", "Together these used 1.9 vCPU-hours."]}}